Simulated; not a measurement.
{"formula": "Gd2Cr2C3", "space_group": "C2/m", "property": "altermagnetism and spin splitting", "method": {"name": "r²SCAN", "program": "dft", "known_error": "Its classing of a given order agreed with a second analysis for all 137 antiferromagnets in our tests, so it is as sure as the calculated order and structure."}, "notes": ["In the calculated order, Cr spins are opposed in all of the Cr–Cr pairs at 2.62 Å and in none at 3.43 Å. In the calculated order, Gd spins are parallel out to 3.43 Å, and opposed in all of the Gd–Gd pairs at 3.62 Å and in none at 3.67 Å. The real crystal's pattern can be another.", "The remaining notes are on the crystal's structure and ground state.", "r²SCAN puts the magnetic metals Cr, Fe and Co too low in energy beside many of their compounds, so one that has been made can seem unstable, most of all where that element is among its competing phases.", "r²SCAN can give a metal moments that are too large, or that the real one lacks, and can choose the wrong order."], "caution": "The crystal's structure or ground state is in some doubt; see the notes after the results.", "structure": {"cell": {"a": 10.396, "b": 3.428, "c": 5.611, "beta": 105.18}, "sites": [["Gd", "4i", 0.3963, 0, 0.6807], ["Cr", "4i", 0.1575, 0, 0.8943], ["C", "2a", 0, 0, 0], ["C", "4i", 0.2899, 0, 0.2236]], "relaxed_in": "r²SCAN", "starting_structure": "a calculated one from the Materials Project"}, "values": {"is_altermagnet": false, "largest_spin_moment_within_a_sphere_μB": 6.97}, "ground_state": {"method": "r²SCAN", "program": "dft", "energy_above_hull_meV_per_atom": 10, "magnetic_order": "antiferromagnetic", "kind_of_order_is_decided_in_this_method": false}, "notes_on_the_results": {"notes": ["It isn't an altermagnet, since a translation takes one spin's atoms to the other's, which makes the two spins' bands the same at every k-point. None of the orders that were searched is one.", "The remaining notes are on the crystal's structure and ground state.", "The magnetic order is undecided, since the lowest states are too close to rank with confidence."]}}